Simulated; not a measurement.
{"formula": "MgGaO(BO3)", "space_group": "Pnma", "property": "band gap", "method": {"name": "HSE06, without phonons or spin–orbit coupling, but for the values that name the coupling", "program": "dft"}, "notes": ["Coordinates of k are in the reciprocal axes of the conventional cell."], "structure": {"cell": {"a": 9.219, "b": 3.061, "c": 9.305}, "sites": [["Mg", "4c", 0.1035, 0.25, 0.1851], ["Ga", "4c", 0.1155, 0.25, 0.5677], ["B", "4c", 0.1657, 0.25, 0.8703], ["O", "4c", 0.008, 0.25, 0.3849], ["O", "4c", 0.0214, 0.25, 0.8706], ["O", "4c", 0.244, 0.25, -0.0002], ["O", "4c", 0.2419, 0.25, 0.7401]], "relaxed_in": "r²SCAN", "starting_structure": "a calculated one from the Materials Project"}, "values": {"band_gap_eV": 5.29, "gap_type": "indirect, but nearly direct", "valence_top_at": "zone-boundary point k = (0.5, 0, 0)", "conduction_bottom_at": "Γ", "least_direct_gap_eV": 5.31, "least_direct_gap_at": "Γ", "band_gap_with_spin_orbit_eV": 5.29}, "ground_state": {"method": "r²SCAN", "program": "dft", "energy_above_hull_meV_per_atom": 0, "band_gap_eV": 4.13, "magnetic_order": "none"}, "notes_on_the_results": {"notes": ["Spin–orbit coupling doesn't change the gap in r²SCAN on this structure, and so is taken not to change HSE06's."], "on_the_method": {"known_error": "In our tests on crystals other than halides to which it gave 4 to 6 eV, HSE06 missed 14 measured band gaps by 0.4 eV on average, nearly always too narrow, and 28 edges of absorption by as much, either way."}}, "run_times": {"this_property": ["HSE06 single point with band energies (28 atoms, 24 k-points, bands at 3 k-points): 23 s on 16 vCPUs (AMD EPYC).", "r²SCAN+SOC single point with band energies (28 atoms, 32 k-points, with a search for the band edges over many further k-points): 19 s on 16 vCPUs (AMD EPYC).", "Together these used 11 vCPU-minutes.", "Of these, the runs added for a study of the band edges with spin–orbit coupling (methods run: r²SCAN+SOC) used 5.1 vCPU-minutes.", "A calculation may also rest on runs that weren't added for it."]}}